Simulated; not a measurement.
{"formula": "ScHfFeIr", "space_group": "F-43m", "property": "magnetic ground state among collinear orders", "method": {"name": "r²SCAN", "program": "dft", "known_error": "On metals of V to Ni other than oxides and halides in our tests, it told rightly whether a magnet has a net moment or is an antiferromagnet in 82 of 96, made strong magnets' net moments 14% too large on average, and gave moments to 13 of 22 that have no magnetic order. Its competing phases and elements may have used any of our builds. Put on one zero, their energies agreed within 0.13 meV per atom in nine of ten, but about one magnetic run in fifty ended in another state."}, "notes": ["The moments are spins alone, and a site's is that within a sphere whose radius is about 0.4 of its atom's shortest bond.", "The values with spin–orbit coupling rest on a further run, with no atom moved and the spins started along c. All the others leave it out.", "r²SCAN puts the magnetic metals Cr, Fe and Co too low in energy beside many of their compounds, so one that has been made can seem unstable, most of all where that element is among its competing phases.", "Plain r²SCAN's moments in the antiferromagnetic metals that we tested were about right where the measured ones are large, but 1 to 2 μB too high where those are about 2 μB or less. Plain r²SCAN also gives moments, small or large, to many metals that have no magnetic order."], "caution": "Some of these results are doubtful; see the notes after them.", "values": {"magnetic_order": "antiferromagnetic", "kind_of_order_is_decided_in_this_method": true, "net_moment_μB_per_formula_unit": 0.0, "site_moments_μB": {"Fe": [1.3, -1.3], "Ir": [0.09, -0.09]}, "with_spin_orbit": {"sizes_of_spin_moments_μB": {"Fe": 1.27}}, "without_it_on_the_same_k_points": {"sizes_of_spin_moments_μB": {"Fe": 1.31}}, "list_of_orders": [{"order": "the ground state's order (spins opposed in 2/3 of the Fe–Fe pairs at 4.51 Å and none at 6.38 Å)", "energy_meV_per_magnetic_atom": -41}, {"order": "spins opposed in 2/3 of the Fe–Fe pairs at 4.51 Å and 1/3 at 6.38 Å", "energy_meV_per_magnetic_atom": -41}, {"order": "parallel spins", "energy_meV_per_magnetic_atom": 0}, {"order": "spins opposed in half of the Fe–Fe pairs at 4.51 Å and all at 6.38 Å", "energy_meV_per_magnetic_atom": 5.3}]}, "structure": {"cell": {"a": 6.383}, "sites": [["Sc", "4a", 0, 0, 0], ["Hf", "4b", 0.5, 0.5, 0.5], ["Fe", "4c", 0.25, 0.25, 0.25], ["Ir", "4d", 0.75, 0.75, 0.75]], "relaxed_in": "r²SCAN", "starting_structure": "a calculated one from the Alexandria database"}, "ground_state": {"method": "r²SCAN", "program": "dft", "energy_above_hull_meV_per_atom": 86}, "notes_on_the_results": {"notes": ["By their coarse meshes of k-points, the list's energies can be several meV off.", "Spins are opposed in 2/3 of the Fe–Fe pairs at 4.51 Å and in none at 6.38 Å. The spins form alternating (100) layers, 3.2 Å apart.", "This is the lowest state found from eight collinear starts. The list's distances and energies, per Fe, are from rougher runs with fewer k-points, on the structure relaxed from parallel spins. With the two compared states relaxed and with the full k-points, this state lies 42 meV per Fe below parallel spins. The list leaves out the state without moments, which lies at +43.", "In its magnetic order, a distortion strains the crystal by up to 0.5%, which is averaged out in the structure that is given."]}}